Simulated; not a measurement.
{"formula": "Rb2AcNpTe4", "space_group": "P2/m", "property": "band gap", "method": {"name": "HSE06, without phonons or spin–orbit coupling", "program": "dft", "known_error": "We have no test on such magnets, and in our tests on four magnetic dioxides of actinides HSE06 missed the measured gap by 0.3 eV on average."}, "notes": ["Whether the gap is direct is judged in the zone of the magnetic cell, which is twice as large as the crystal's primitive cell and folds its bands.", "Spin–orbit coupling, which is left out, splits a partly filled f shell, and may change this gap markedly.", "The remaining notes are on the crystal's structure and ground state.", "A partly filled 5f shell has several states in r²SCAN, and a calculation can end in one that is up to 0.1 eV per atom above the lowest, with another gap and another ranking of the magnetic orders.", "The ground state's moments on neptunium are the spins alone, without the orbital moments that spin–orbit coupling brings. The real moments on neptunium, and their order, may be quite different, or they may vanish.", "r²SCAN+rVV10 can choose the wrong magnetic order, or give one to a crystal that really has none."], "caution": "The crystal's structure or ground state is in some doubt; see the notes after the results.", "structure": {"cell": {"a": 8.211, "b": 4.723, "c": 8.867, "beta": 107.81}, "sites": [["Rb", "1a", 0, 0, 0], ["Rb", "1e", 0.5, 0.5, 0], ["Ac", "1f", 0, 0.5, 0.5], ["Np", "1g", 0.5, 0, 0.5], ["Te", "2m", 0.2492, 0, 0.7143], ["Te", "2n", 0.2739, 0.5, 0.2913]], "relaxed_in": "r²SCAN+rVV10", "starting_structure": "a calculated one from the Alexandria database"}, "values": {"band_gap_eV": 2.01, "gap_type": "direct", "least_direct_gap_eV": 2.01, "band_gap_with_spin_orbit_eV": null}, "ground_state": {"method": "r²SCAN+rVV10", "program": "dft", "energy_above_hull_meV_per_atom": 8, "band_gap_eV": 1.32, "band_gap_with_spin_orbit_eV": 1.04, "magnetic_order": "antiferromagnetic", "kind_of_order_is_decided_in_this_method": false}, "notes_on_the_results": {"notes": ["HSE06 with spin–orbit coupling isn't set up here for magnets. The change that the coupling makes in r²SCAN+rVV10 would leave a gap of 1.73 eV, but what it does to this partly filled shell there needn't hold in HSE06.", "The remaining notes are on the crystal's structure and ground state.", "A run with spin–orbit coupling can settle in several states, so it was started both afresh and from the saved density of a run without the coupling. The start from the density gives the values with the coupling, since it ended 187 meV per Np atom below the fresh start, which had a gap of 0.72 eV. These starts can't rule out a still lower state. Each run that read the density was on the DFT code, and its time includes a repeat of the run that saved it.", "The magnetic order is undecided, since the states that were compared may fill their orbitals differently."]}, "run_times": {"this_property": ["HSE06 single point with band energies, 2 runs (16 atoms, 6 k-points, bands at 2 k-points, spin-polarised): 9.3 to 10 min each on 32 vCPUs (Intel Xeon).", "PBEsol+U single point, 2 runs (16 atoms, 6 k-points, spin-polarised): 37 s to 7.0 min each on 4 vCPUs (Intel Xeon).", "PBEsol+U search for the lowest filling of the orbitals (16 atoms, 6 k-points, spin-polarised, light settings): 3.9 min on 4 vCPUs (Intel Xeon).", "Together these used 11 vCPU-hours."]}}